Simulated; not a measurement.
{"series": "Ions by the loss of iPr from Si(iPr)X2, in the gas", "what_changes": "the ligand X", "about": "These values are gathered from the members' own records, and the series may have further members that aren't given here. A pair of members is compared in the methods that have both. The methods disagree on it if two put it in opposite orders, each by more than any stated margin, and it's otherwise too close to tell if one is within that margin. Signs are counted likewise. A percentage is null where the mean size is within the margin. Agreement between methods doesn't show that they're right.", "quantities": [{"quantity": "the threshold at 0 K of dissociative attachment, with the electron on what is lost, in eV", "methods_and_checks": ["A threshold is the least energy that an electron has to bring for the parts at rest, with no barrier or resonance calculated, and a negative one means that the step gives out energy. Single points in PySCF, in a triple-zeta basis with diffuse functions (quadruple zeta for CCSD(T)), on ωB97X-D3(BJ) structures, with a shared spin–orbit shift and, unless the value is vertical, zero-point energy. A member may never have been made. Each ion has the lowest form that any start reached. Other isomers weren't searched for, and may lie lower. Thresholds of attachment aren't checked against measurements."], "members": [{"member": "e⁻ + SiH2(iPr) → SiH2 + iPr⁻ (X = H)", "ωB97M-V": 2.6, "PBE0-D3(BJ)": 2.95, "r²SCAN-D4": 2.96, "B2GP-PLYP-D3(BJ)": 2.81, "CCSD(T)": 2.66}, {"member": "e⁻ + SiMe2(iPr) → SiMe2 + iPr⁻ (X = Me)", "ωB97M-V": 2.52, "PBE0-D3(BJ)": 2.85, "r²SCAN-D4": 2.83, "B2GP-PLYP-D3(BJ)": 2.72, "CCSD(T)": 2.59}, {"member": "e⁻ + Si(iPr)F2 → SiF2 + iPr⁻ (X = F)", "ωB97M-V": 1.6, "PBE0-D3(BJ)": 1.98, "r²SCAN-D4": 1.99, "B2GP-PLYP-D3(BJ)": 1.84, "CCSD(T)": 1.7}, {"member": "e⁻ + Si(iPr)Cl2 → SiCl2 + iPr⁻ (X = Cl)", "ωB97M-V": 1.9, "PBE0-D3(BJ)": 2.25, "r²SCAN-D4": 2.22, "B2GP-PLYP-D3(BJ)": 2.13, "CCSD(T)": 1.99}], "agreement": {"margin": 0.05, "all methods": {"on_each_member's_sign": {"agree": 4, "disagree": 0}, "on_each_pair's_order": {"agree": 6, "disagree": 0}}, "PBE0-D3(BJ) against ωB97M-V": {"on_each_member's_sign": {"agree": 4, "disagree": 0}, "on_each_pair's_order": {"agree": 6, "disagree": 0}, "mean_difference": 0.353, "mean_absolute_difference_as_percent_of_the_mean_size": 16.4, "mean_absolute_difference_in_changes_between_members_as_percent_of_their_mean_size": 4.1}, "r²SCAN-D4 against ωB97M-V": {"on_each_member's_sign": {"agree": 4, "disagree": 0}, "on_each_pair's_order": {"agree": 6, "disagree": 0}, "mean_difference": 0.345, "mean_absolute_difference_as_percent_of_the_mean_size": 16.0, "mean_absolute_difference_in_changes_between_members_as_percent_of_their_mean_size": 7.7}, "B2GP-PLYP-D3(BJ) against ωB97M-V": {"on_each_member's_sign": {"agree": 4, "disagree": 0}, "on_each_pair's_order": {"agree": 6, "disagree": 0}, "mean_difference": 0.22, "mean_absolute_difference_as_percent_of_the_mean_size": 10.2, "mean_absolute_difference_in_changes_between_members_as_percent_of_their_mean_size": 3.9}, "CCSD(T) against ωB97M-V": {"on_each_member's_sign": {"agree": 4, "disagree": 0}, "on_each_pair's_order": {"agree": 6, "disagree": 0}, "mean_difference": 0.08, "mean_absolute_difference_as_percent_of_the_mean_size": 3.7, "mean_absolute_difference_in_changes_between_members_as_percent_of_their_mean_size": 3.9}}}, {"quantity": "the threshold at 0 K of dissociative ionisation, in eV", "methods_and_checks": ["A threshold is the least energy that an electron has to bring for the parts at rest, with no barrier or resonance calculated, and a negative one means that the step gives out energy. Single points in PySCF, in a triple-zeta basis with diffuse functions (quadruple zeta for CCSD(T)), on ωB97X-D3(BJ) structures, with a shared spin–orbit shift and, unless the value is vertical, zero-point energy. A member may never have been made. Each ion has the lowest form that any start reached. Other isomers weren't searched for, and may lie lower. The check that follows covers only the members that are marked as within it. On 16 measured thresholds of dissociative ionisation (of halomethanes, three hydrides and three carbonyls), ωB97M-V is off by a mean of 0.25 eV (2.1%), which passes the limit of 3% that was set beforehand, as do its trends."], "members": [{"member": "e⁻ + SiH2(iPr) → SiH2⁺ + iPr + 2 e⁻ (X = H)", "ωB97M-V": 11.36, "PBE0-D3(BJ)": 11.48, "r²SCAN-D4": 11.4, "B2GP-PLYP-D3(BJ)": 11.37, "CCSD(T)": 11.54}, {"member": "e⁻ + SiMe2(iPr) → SiMe2⁺ + iPr + 2 e⁻ (X = Me)", "ωB97M-V": 9.97, "PBE0-D3(BJ)": 10.01, "r²SCAN-D4": 9.89, "B2GP-PLYP-D3(BJ)": 10.01, "CCSD(T)": 10.21}, {"member": "e⁻ + Si(iPr)F2 → SiF2⁺ + iPr + 2 e⁻ (X = F)", "ωB97M-V": 12.09, "PBE0-D3(BJ)": 12.19, "r²SCAN-D4": 12.01, "B2GP-PLYP-D3(BJ)": 12.13, "CCSD(T)": 12.24}, {"member": "e⁻ + Si(iPr)Cl2 → SiCl2⁺ + iPr + 2 e⁻ (X = Cl)", "ωB97M-V": 11.24, "PBE0-D3(BJ)": 11.3, "r²SCAN-D4": 11.12, "B2GP-PLYP-D3(BJ)": 11.28, "CCSD(T)": 11.39}], "agreement": {"margin": 0.05, "all methods": {"on_each_member's_sign": {"agree": 4, "disagree": 0}, "on_each_pair's_order": {"agree": 6, "disagree": 0}}, "PBE0-D3(BJ) against ωB97M-V": {"on_each_member's_sign": {"agree": 4, "disagree": 0}, "on_each_pair's_order": {"agree": 6, "disagree": 0}, "mean_difference": 0.08, "mean_absolute_difference_as_percent_of_the_mean_size": 0.7, "mean_absolute_difference_in_changes_between_members_as_percent_of_their_mean_size": 4.3}, "r²SCAN-D4 against ωB97M-V": {"on_each_member's_sign": {"agree": 4, "disagree": 0}, "on_each_pair's_order": {"agree": 6, "disagree": 0}, "mean_difference": -0.06, "mean_absolute_difference_as_percent_of_the_mean_size": 0.7, "mean_absolute_difference_in_changes_between_members_as_percent_of_their_mean_size": 7.4}, "B2GP-PLYP-D3(BJ) against ωB97M-V": {"on_each_member's_sign": {"agree": 4, "disagree": 0}, "on_each_pair's_order": {"agree": 6, "disagree": 0}, "mean_difference": 0.0325, "mean_absolute_difference_as_percent_of_the_mean_size": 0.3, "mean_absolute_difference_in_changes_between_members_as_percent_of_their_mean_size": 1.4}, "CCSD(T) against ωB97M-V": {"on_each_member's_sign": {"agree": 4, "disagree": 0}, "on_each_pair's_order": {"agree": 6, "disagree": 0}, "mean_difference": 0.18, "mean_absolute_difference_as_percent_of_the_mean_size": 1.6, "mean_absolute_difference_in_changes_between_members_as_percent_of_their_mean_size": 4.6}}}, {"quantity": "the threshold at 0 K of dissociative attachment, with the electron on what remains, in eV", "methods_and_checks": ["A threshold is the least energy that an electron has to bring for the parts at rest, with no barrier or resonance calculated, and a negative one means that the step gives out energy. Single points in PySCF, in a triple-zeta basis with diffuse functions (quadruple zeta for CCSD(T)), on ωB97X-D3(BJ) structures, with a shared spin–orbit shift and, unless the value is vertical, zero-point energy. A member may never have been made. Each ion has the lowest form that any start reached. Other isomers weren't searched for, and may lie lower. Thresholds of attachment aren't checked against measurements."], "members": [{"member": "e⁻ + SiH2(iPr) → SiH2⁻ + iPr (X = H)", "ωB97M-V": 1.33, "PBE0-D3(BJ)": 1.3, "r²SCAN-D4": 1.15, "B2GP-PLYP-D3(BJ)": 1.44, "CCSD(T)": 1.37}, {"member": "e⁻ + SiMe2(iPr) → SiMe2⁻ + iPr (X = Me)", "ωB97M-V": 1.9, "PBE0-D3(BJ)": 1.89, "r²SCAN-D4": 1.75, "B2GP-PLYP-D3(BJ)": 1.96, "CCSD(T)": 1.92}, {"member": "e⁻ + Si(iPr)F2 → SiF2⁻ + iPr (X = F)", "ωB97M-V": 1.1, "PBE0-D3(BJ)": 1.12, "r²SCAN-D4": 1.07, "B2GP-PLYP-D3(BJ)": 1.22, "CCSD(T)": 1.22}, {"member": "e⁻ + Si(iPr)Cl2 → SiCl2⁻ + iPr (X = Cl)", "ωB97M-V": 0.53, "PBE0-D3(BJ)": 0.54, "r²SCAN-D4": 0.45, "B2GP-PLYP-D3(BJ)": 0.62, "CCSD(T)": 0.6}], "agreement": {"margin": 0.05, "all methods": {"on_each_member's_sign": {"agree": 4, "disagree": 0}, "on_each_pair's_order": {"agree": 6, "disagree": 0}}, "PBE0-D3(BJ) against ωB97M-V": {"on_each_member's_sign": {"agree": 4, "disagree": 0}, "on_each_pair's_order": {"agree": 6, "disagree": 0}, "mean_difference": -0.0025, "mean_absolute_difference_as_percent_of_the_mean_size": 1.4, "mean_absolute_difference_in_changes_between_members_as_percent_of_their_mean_size": 3.9}, "r²SCAN-D4 against ωB97M-V": {"on_each_member's_sign": {"agree": 4, "disagree": 0}, "on_each_pair's_order": {"agree": 6, "disagree": 0}, "mean_difference": -0.11, "mean_absolute_difference_as_percent_of_the_mean_size": 9.1, "mean_absolute_difference_in_changes_between_members_as_percent_of_their_mean_size": 12.0}, "B2GP-PLYP-D3(BJ) against ωB97M-V": {"on_each_member's_sign": {"agree": 4, "disagree": 0}, "on_each_pair's_order": {"agree": 6, "disagree": 0}, "mean_difference": 0.095, "mean_absolute_difference_as_percent_of_the_mean_size": 7.8, "mean_absolute_difference_in_changes_between_members_as_percent_of_their_mean_size": 4.6}, "CCSD(T) against ωB97M-V": {"on_each_member's_sign": {"agree": 4, "disagree": 0}, "on_each_pair's_order": {"agree": 6, "disagree": 0}, "mean_difference": 0.0625, "mean_absolute_difference_as_percent_of_the_mean_size": 5.1, "mean_absolute_difference_in_changes_between_members_as_percent_of_their_mean_size": 7.6}}}]}